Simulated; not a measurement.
{"formula": "IrAs3", "space_group": "Im-3", "property": "point defect", "of": {"defect": "N on As's site"}, "method": {"name": "r²SCAN supercell at one k-point, searched from several starting structures in PBEsol, corrected for its size, and set against HSE06's band edges", "program": "VASP 6.6.1, with our DFT code for the band edges and the permittivity, and pydefect 0.10.1 for the correction", "known_error": "This sort of defect wasn't checked systematically, but donors' levels deeper than 0.1 eV were 0.4 eV from measured ones on average, and anion vacancies' 0.6 eV; formation energies were 0.5 eV off for Schottky and Frenkel pairs, nearly all in halides, and a like calculation of neutral oxygen vacancies was 0.8 eV off."}, "notes": ["Charges from +2 to −2 were calculated, in a supercell of 64 atoms whose images lie 12.0 Å apart. There, at one mean-value k-point, away from Γ, VASP relaxed 17 defect structures with PBEsol, and then, with r²SCAN, the best at each charge that the defect held. A relaxation stops, often at its first step in the second functional, once it is predicted to gain under 4 meV more in the first or 8 meV in the second, and that gain is counted. One that runs out of steps may have up to 50 meV left. The size correction (after Kumagai and Oba) uses a static permittivity of 18.9, from our DFT code's perturbation theory with r²SCAN. That functional gives this crystal a direct gap of only 0.39 eV, so the permittivity is a rough one, from a coarse k-mesh that avoids the points of high symmetry.", "N₂ is taken as no richer than at 1000 K and 1 bar, and all else is at 0 K.", "An electron that might trap itself beside it wasn't sought. Only the nearest neighbours are listed, so longer bonds may be left out."], "caution": "Some of these results are doubtful; see the notes after them.", "structure": {"cell": {"a": 8.514}, "sites": [["Ir", "8c", 0.25, 0.25, 0.25], ["As", "24g", 0, 0.1451, 0.3479]], "relaxed_in": "r²SCAN", "starting_structure": "a measured one from the Crystallography Open Database"}, "values": {"host_band_gap_eV": 0.75, "stable_charges": [0, -1, -2], "further_charges_may_be_stable": true, "transition_levels": [{"charges": "0/-1", "above_valence_band_eV": null, "below_conduction_band_eV": null}, {"charges": "-1/-2", "above_valence_band_eV": 0.2, "below_conduction_band_eV": 0.55}], "formation_energy_with_fermi_level_at_valence_band_top_eV": {"0": null, "-1": 4.13, "-2": 4.33}, "formation_energy_with_fermi_level_in_mid_gap_eV": 3.58, "growth_for_these_energies": {"favours_the_defect": "most", "chemical_potentials_from_elements_at_0_K_eV": {"N": -1.03, "As": -0.32}, "in_equilibrium_with": ["N₂ gas at 1000 K and 1 bar", "solid IrAs₂ from the Materials Project"]}, "unpaired_electrons": {"-1": 1, "-2": 0}, "capture_of_a_carrier": {"charge_before": -1, "captures": "electron", "zero_phonon_line_eV": 0.55, "relaxation_energy_eV": 0.35, "mean_phonon_energy_meV": 12, "huang_rhys_factor": 29.5, "classical_barrier_to_nonradiative_capture_eV": 0.03, "emission_peak_if_radiative_eV": null, "emission_width_at_300_K_eV": null}}, "ground_state": {"method": "r²SCAN", "program": "our DFT code", "energy_above_hull_meV_per_atom": 0, "magnetic_order": "none"}, "notes_on_the_results": {"notes": ["Aligned by the mean electrostatic potential, HSE06's valence-band top lies 0.13 eV below r²SCAN's, and its conduction-band bottom 0.25 eV above r²SCAN's, whose gap is 0.37 eV with the supercell's settings. These values leave out spin–orbit coupling, which widens the ground state's gap by 0.03 eV. Unless it is said below, a deep level stays put while those edges move, so its depth changes by that edge's shift.", "The level (0/−1) isn't given: a further hole may well be held like the one before it, but this method can't show how deeply. It isn't known whether the defect can turn positive.", "At a charge of −1, with one unpaired electron and 43% of the atoms' spin on one As, it has 1 As at 1.82 Å and 2 Ir at 2.27 to 2.30 Å, where As had 2 Ir at 2.45 Å and 2 As at 2.47 to 2.59 Å (of which 1 As is now 3.89 Å away), and lies 0.7 Å off the site. At a charge of −2, it has 1 As at 1.83 Å and 2 Ir at 2.27 to 2.31 Å, where As had 2 Ir at 2.45 Å and 2 As at 2.47 to 2.59 Å (of which 1 As is now 4.42 Å away), and lies 0.7 Å off the site, and one As atom has moved 1.2 Å away from the defect's site.", "At a charge of 0 it or the atoms near it can rearrange, but the best such structure that was found misses being stable by 0.02 eV where it comes nearest: it has 2 As at 2.07 to 2.33 Å and 2 Ir at 2.40 to 2.44 Å, where As had 2 Ir at 2.45 Å and 2 As at 2.47 to 2.59 Å.", "At a charge of −1 the defect can capture an electron from the conduction-band bottom, which frees 0.55 eV. The atoms then move, by 4.9 amu^½ Å in mass-weighted distance, and give 0.35 eV to phonons, so the emission peaks at 0.20 eV. By the forces that set off that motion, the phonons' mean energy is 12 meV, and so the Huang–Rhys factor is 30. That makes the band 0.15 eV wide at half its height in the cold, and 0.32 eV at 300 K. The two states' parabolas cross 0.03 eV up, which is the classical barrier to capture without light. Any error in HSE06's gap passes into these energies. Stiff modes rule the phonons' mean energy, so the Huang–Rhys factor is a lower bound. By these energies so much of what the capture frees goes to phonons that it would hardly give light, so its peak and width are only for information. In our tests in GaN, this method's emission peaks were 0.15 to 0.9 eV too low.", "These further numbers aren't settled. By r²SCAN's own states, at 0, −1 and −2, (0/−1) lies 0.02 eV inside the valence band.", "These numbers aren't settled, and are only for information. With the Fermi level at the valence-band top, the formation energy came out at 4.13 eV or less at a charge of 0. A bound isn't a run's energy, but that of the next charge with a weakly bound carrier added.", "The remaining notes are on the crystal's structure and ground state.", "In r²SCAN, a gap as narrow as this crystal's is often half the real one, or less."]}, "run_times": {"this_property": ["Our DFT code, r²SCAN single point (16 atoms, 3×3×3 k-mesh): 6 s on 4 vCPUs (AMD EPYC).", "Our DFT code, HSE06 single point (16 atoms, 4×4×4 k-mesh): 39 s on 16 vCPUs (AMD EPYC).", "Our DFT code, r²SCAN single point with band energies (16 atoms, 4×4×4 k-mesh, bands at 4 k-points): 13 s on 4 vCPUs (AMD EPYC).", "Our DFT code, r²SCAN DFPT permittivity and Born charges with their ground state (16 atoms, 3×3×3 k-mesh): 4.1 min on 16 vCPUs (AMD EPYC).", "Our DFT code, r²SCAN DFPT Γ-point phonons with their ground state (16 atoms, 3×3×3 k-mesh): 8.6 min on 16 vCPUs (AMD EPYC).", "pydefect, finite-size charge corrections, 17 runs: 2 to 3 s each on 4 vCPUs (Intel Xeon), summing to 37 s.", "Its runs, timed or not, include those on the perfect crystal, and any on an element, but not those behind its hull of competing phases."]}}